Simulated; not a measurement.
{"material": "ZrCr₂ on GaAs(110)", "family": "metallic compounds on III–V and II–VI semiconductors", "design": {"semiconductor": "GaAs", "face": "(110)", "contact": "ZrCr2"}, "name": "ZrCr₂ on GaAs(110)", "semiconductor": "GaAs", "semiconductor_face": "(110)", "contact": "ZrCr2", "contact_structure": "relaxed from COD 1524738", "contact_space_group": "Fd-3m", "spin": "none, so any magnetic order is left out", "terminating_element": null, "segregated_element": null, "method": "Periodic cells of alternating semiconductor and contact, each with two interfaces and its own orientation of the contact, which takes the strain. The learned potential PET-MAD chose each cell's endings and arrangement. Our DFT code then relaxed all but the semiconductor's middle in r²SCAN (PAW, 480 eV). A barrier joins r²SCAN's Fermi level to the bulk's HSE06 band edges through the electrostatic potential in that middle, with spin–orbit coupling in the valence edge. It and the interface energy are means of the cell's two interfaces. The interface energy is against the bulk semiconductor and the strained contact, whose strain energy is the learned potential's, at the chemical potentials given, and against the pure element for any added atoms. A relaxation has settled once its forces are under 0.12 eV/Å and the next step promises under 0.03 eV, or once they are under 0.35 eV/Å and two steps have gained under 0.03 eV.", "check_against_measurements": {"summary": "This method failed its comparison with measurements on such contacts. Against 47 published barriers of cleanly laid contacts on III–V crystals, nearly all pure metals and two on an antimony-covered face, it was 0.30 eV off (root mean square), and 0.19 eV too low on average. The difference between two contacts on one crystal was 0.22 eV off, which is worse than the 0.17 eV of predicting none, though the difference between two semiconductors under one metal did beat that. These compounds, the ordered alloys and interface energies are unchecked. So these values are this method's, and aren't known to be a real contact's.", "properties": {}}, "notes": ["arsenic's chemical potential is against its layers as r²SCAN relaxed them, which lie much further apart than in grey arsenic", "every interface is clean and at 0 K; the search lets the outer 3 to 4 Å of each crystal mix, which for a reactive metal can take up most or all of the contact, as that may be only 11 Å thick", "the search is short and can miss the lowest arrangement, and the barriers have no image lowering or band bending", "the k-mesh is shifted to leave out the zone's centre, so states at a band's very edge aren't sampled; a negative barrier means that the Fermi level lies in the band, and its size is rough", "VASP supplied the band edges' small steps from the k-mesh to the true extrema, and the spin–orbit shift"], "caution": "Some of these results are doubtful; see the notes after them.", "electron_barrier_eV": 0.39, "hole_barrier_eV": 0.84, "hse06_band_gap_eV": 1.23, "interface_energy_J_per_m2": -0.02, "values_are": "means over the cells", "cells_without_a_result": 0, "barrier_standard_error_eV": 0.14, "barrier_standard_error_is": "from the 0.14 eV by which such a contact's cells usually scatter", "chemical_potentials_against_the_elements_eV": {"Ga": -0.45, "As": -0.45, "Zr": 0.0, "Cr": 0.0}, "cells": [{"contact_face": "(110)", "contact_strains_percent": [-2.3, -2.3], "area_angstrom2": 68.2, "formula": "As43Cr44Ga37Zr27", "electron_barrier_eV": 0.39, "hole_barrier_eV": 0.84, "interface_energy_J_per_m2": -0.02, "rough_electron_barriers_at_the_semiconductors_upper_and_lower_faces_from_the_field_in_its_middle_eV": [0.31, 0.46], "k_mesh": [4, 4, 1], "largest_force_eV_per_angstrom": 0.115, "relaxation_settled": true, "thickest_mixed_layer_angstrom": 1.6, "contact_atoms": 71, "contact_atoms_over_3.6_angstrom_from_the_semiconductors": 44, "structure_from_the_learned_potential": {"lattice_angstrom": [[4.01, 5.671, 0.0], [-8.019, 5.671, 0.0], [2.228, -1.07, 42.321]], "species": ["Zr", "Zr", "Cr", "Zr", "Cr", "Cr", "Zr", "Cr", "Cr", "Cr", "Cr", "Cr", "Cr", "Cr", "Cr", "Cr", "Zr", "Zr", "Zr", "Zr", "As", "As", "As", "As", "Ga", "Zr", "As", "As", "Ga", "Ga", "As", "Ga", "Ga", "Ga", "Ga", "As", "As", "As", "Ga", "As", "Ga", "As", "Ga", "As", "Ga", "As", "Ga", "As", "Ga", "As", "Ga", "As", "Ga", "As", "Ga", "As", "Ga", "As", "Ga", "As", "Ga", "As", "Ga", "As", "Ga", "As", "Ga", "As", "Ga", "As", "Ga", "As", "Ga", "As", "Ga", "As", "Ga", "As", "Ga", "As", "As", "As", "As", "Ga", "Ga", "Ga", "Ga", "Ga", "Ga", "As", "As", "As", "As", "Ga", "As", "Ga", "As", "Zr", "Zr", "Ga", "As", "As", "As", "Zr", "Zr", "Zr", "Zr", "Cr", "Cr", "Cr", "Cr", "Cr", "Cr", "Cr", "Cr", "Cr", "Zr", "Cr", "Zr", "Cr", "Cr", "Zr", "Zr", "Cr", "Cr", "Cr", "Cr", "Zr", "Zr", "Zr", "Zr", "Cr", "Cr", "Cr", "Cr", "Cr", "Cr", "Cr", "Cr", "Zr", "Zr", "Zr", "Zr", "Cr", "Cr", "Cr", "Cr", "Cr", "Cr", "Cr", "Cr"], "cartesian_positions_angstrom": [[-2.699, 9.78, -16.791], [2.275, 4.093, -16.786], [-6.223, 6.933, -16.748], [-1.703, 6.922, -16.747], [-4.201, 5.516, -16.722], [-0.233, 2.683, -16.692], [1.292, 6.947, -16.701], [-2.213, 4.092, -16.666], [-4.238, 7.621, -15.542], [-0.207, 0.574, -15.544], [-4.191, 3.42, -15.486], [-0.229, 4.785, -15.432], [-4.185, 9.799, -14.339], [-2.21, 8.429, -14.314], [1.786, 5.54, -14.229], [-0.182, 6.922, -14.175], [1.286, 2.723, -14.181], [-5.727, 5.49, -14.142], [-2.643, 5.585, -14.1], [-1.767, 2.609, -13.932], [-4.256, 7.723, -13.027], [-0.129, 0.55, -13.025], [-4.167, 3.546, -12.971], [-0.09, 4.8, -12.755], [-1.686, 7.462, -12.099], [2.523, 4.207, -11.726], [1.972, 7.302, -10.328], [-6.014, 7.377, -10.156], [4.02, 5.928, -10.092], [0.205, 5.58, -10.037], [-1.902, 6.92, -9.834], [-4.118, 5.947, -9.711], [-1.98, 2.722, -8.11], [-5.991, 8.514, -7.979], [-2.036, 8.584, -7.962], [-4.014, 10.01, -8.098], [-3.998, 4.219, -8.034], [0.009, 4.205, -8.015], [-4.01, 5.671, -6.015], [-2.005, 7.088, -6.015], [0.0, 0.0, -6.015], [-6.015, 7.088, -6.015], [0.0, 5.671, -6.015], [-2.005, 1.418, -6.015], [-2.005, 8.506, -4.01], [-4.01, 4.253, -4.01], [2.005, 2.835, -4.01], [-4.01, 9.924, -4.01], [-2.005, 2.835, -4.01], [0.0, 4.253, -4.01], [-4.01, 5.671, -2.005], [-2.005, 7.088, -2.005], [0.0, 0.0, -2.005], [-6.015, 7.088, -2.005], [0.0, 5.671, -2.005], [-2.005, 1.418, -2.005], [-2.005, 8.506, 0.0], [-4.01, 4.253, 0.0], [2.005, 2.835, 0.0], [-4.01, 9.924, 0.0], [-2.005, 2.835, 0.0], [0.0, 4.253, 0.0], [-4.01, 5.671, 2.005], [-2.005, 7.088, 2.005], [0.0, 0.0, 2.005], [-6.015, 7.088, 2.005], [0.0, 5.671, 2.005], [-2.005, 1.418, 2.005], [-2.005, 8.506, 4.01], [-4.01, 4.253, 4.01], [2.005, 2.835, 4.01], [-4.01, 9.924, 4.01], [-2.005, 2.835, 4.01], [0.0, 4.253, 4.01], [-4.01, 5.671, 6.015], [-2.005, 7.088, 6.015], [0.0, 0.0, 6.015], [-6.015, 7.088, 6.015], [0.0, 5.671, 6.015], [-2.005, 1.418, 6.015], [-4.023, 4.184, 7.939], [-4.018, 9.864, 8.013], [0.018, 4.3, 8.07], [-1.954, 2.857, 7.983], [-2.021, 8.444, 8.051], [-6.051, 8.487, 8.063], [-4.086, 5.615, 9.851], [-4.012, 11.29, 9.957], [0.08, 5.672, 10.128], [2.068, 7.145, 10.022], [-2.042, 7.033, 10.103], [-6.032, 7.111, 10.168], [-4.027, 4.308, 11.908], [-1.912, 3.197, 11.79], [-4.198, 10.002, 12.126], [-2.036, 8.614, 12.062], [0.158, 4.439, 12.246], [0.49, 1.524, 12.598], [-4.427, 6.994, 12.62], [2.048, 3.596, 13.833], [-2.022, 6.589, 14.022], [-1.992, 2.108, 14.035], [-5.971, 5.288, 14.146], [0.39, 5.698, 14.956], [-0.416, 8.792, 15.043], [3.523, 5.825, 15.212], [-3.441, 8.686, 15.251], [-0.038, 2.946, 15.335], [-2.024, 4.381, 15.338], [-5.993, 7.357, 15.36], [-3.939, 5.894, 15.395], [2.019, 3.72, 16.461], [-1.954, 6.628, 16.549], [-2.028, 2.25, 16.556], [-5.991, 5.169, 16.628], [0.015, 7.271, 17.73], [-0.489, 4.449, 17.771], [2.002, 5.829, 17.754], [-3.483, 4.433, 17.8], [-1.963, 8.718, 17.785], [-4.0, 10.122, 17.799], [0.498, 1.604, 17.83], [-4.474, 7.313, 17.848], [-2.002, 2.308, 19.102], [-5.984, 5.17, 19.136], [2.014, 3.75, 19.094], [-1.969, 6.584, 19.102], [-3.494, 8.703, 20.399], [0.512, 5.85, 20.377], [3.522, 5.87, 20.397], [-0.472, 8.707, 20.384], [0.011, 3.03, 20.398], [-3.982, 5.869, 20.401], [-1.98, 4.445, 20.389], [-6.006, 7.299, 20.412], [-1.986, 6.573, 21.683], [2.015, 3.742, 21.705], [-1.989, 2.316, 21.689], [-6.002, 5.16, 21.695], [0.506, 1.605, 23.004], [-3.491, 4.441, 22.972], [-0.474, 4.45, 22.99], [-4.498, 7.292, 22.984], [0.023, 7.274, 22.973], [-4.012, 10.123, 22.993], [-1.991, 8.7, 22.97], [2.021, 5.859, 22.997], [-6.009, 5.16, 24.256], [-1.98, 2.324, 24.273], [-1.987, 6.571, 24.252], [2.004, 3.727, 24.31]]}, "structure_relaxed_in_r2scan": {"lattice_angstrom": [[4.01, 5.671, 0.0], [-8.019, 5.671, 0.0], [2.229, -1.076, 42.311]], "species": ["Zr", "Zr", "Cr", "Zr", "Cr", "Cr", "Zr", "Cr", "Cr", "Cr", "Cr", "Cr", "Cr", "Cr", "Cr", "Cr", "Zr", "Zr", "Zr", "Zr", "As", "As", "As", "As", "Ga", "Zr", "As", "As", "Ga", "Ga", "As", "Ga", "Ga", "Ga", "Ga", "As", "As", "As", "Ga", "As", "Ga", "As", "Ga", "As", "Ga", "As", "Ga", "As", "Ga", "As", "Ga", "As", "Ga", "As", "Ga", "As", "Ga", "As", "Ga", "As", "Ga", "As", "Ga", "As", "Ga", "As", "Ga", "As", "Ga", "As", "Ga", "As", "Ga", "As", "Ga", "As", "Ga", "As", "Ga", "As", "As", "As", "As", "Ga", "Ga", "Ga", "Ga", "Ga", "Ga", "As", "As", "As", "As", "Ga", "As", "Ga", "As", "Zr", "Zr", "Ga", "As", "As", "As", "Zr", "Zr", "Zr", "Zr", "Cr", "Cr", "Cr", "Cr", "Cr", "Cr", "Cr", "Cr", "Cr", "Zr", "Cr", "Zr", "Cr", "Cr", "Zr", "Zr", "Cr", "Cr", "Cr", "Cr", "Zr", "Zr", "Zr", "Zr", "Cr", "Cr", "Cr", "Cr", "Cr", "Cr", "Cr", "Cr", "Zr", "Zr", "Zr", "Zr", "Cr", "Cr", "Cr", "Cr", "Cr", "Cr", "Cr", "Cr"], "cartesian_positions_angstrom": [[-2.705, 9.789, -16.796], [2.29, 4.106, -16.796], [-6.223, 6.941, -16.773], [-1.697, 6.943, -16.73], [-4.203, 5.523, -16.742], [-0.225, 2.685, -16.732], [1.297, 6.951, -16.691], [-2.201, 4.102, -16.687], [-4.267, 7.609, -15.563], [-0.187, 0.596, -15.56], [-4.192, 3.442, -15.496], [-0.243, 4.754, -15.478], [-4.245, 9.816, -14.336], [-2.206, 8.43, -14.327], [1.804, 5.51, -14.233], [-0.182, 6.945, -14.16], [1.266, 2.71, -14.244], [-5.718, 5.509, -14.198], [-2.615, 5.597, -14.1], [-1.784, 2.584, -13.909], [-4.279, 7.72, -13.047], [-0.105, 0.561, -13.035], [-4.158, 3.566, -12.973], [-0.153, 4.751, -12.844], [-1.733, 7.487, -12.101], [2.424, 4.26, -11.694], [1.957, 7.343, -10.313], [-6.003, 7.428, -10.134], [4.02, 5.987, -10.131], [0.274, 5.493, -10.046], [-1.85, 6.877, -9.839], [-4.107, 5.975, -9.7], [-1.984, 2.722, -8.108], [-5.992, 8.536, -7.958], [-2.03, 8.568, -7.99], [-4.009, 10.016, -8.114], [-4.001, 4.224, -8.023], [0.001, 4.206, -7.967], [-4.01, 5.671, -6.015], [-2.005, 7.088, -6.015], [0.0, 0.0, -6.015], [-6.015, 7.088, -6.015], [0.0, 5.671, -6.015], [-2.005, 1.418, -6.015], [-2.005, 8.506, -4.01], [-4.01, 4.253, -4.01], [2.005, 2.835, -4.01], [-4.01, 9.924, -4.01], [-2.005, 2.835, -4.01], [0.0, 4.253, -4.01], [-4.01, 5.671, -2.005], [-2.005, 7.088, -2.005], [0.0, 0.0, -2.005], [-6.015, 7.088, -2.005], [0.0, 5.671, -2.005], [-2.005, 1.418, -2.005], [-2.005, 8.506, 0.0], [-4.01, 4.253, 0.0], [2.005, 2.835, 0.0], [-4.01, 9.924, 0.0], [-2.005, 2.835, 0.0], [0.0, 4.253, 0.0], [-4.01, 5.671, 2.005], [-2.005, 7.088, 2.005], [0.0, 0.0, 2.005], [-6.015, 7.088, 2.005], [0.0, 5.671, 2.005], [-2.005, 1.418, 2.005], [-2.005, 8.506, 4.01], [-4.01, 4.253, 4.01], [2.005, 2.835, 4.01], [-4.01, 9.924, 4.01], [-2.005, 2.835, 4.01], [0.0, 4.253, 4.01], [-4.01, 5.671, 6.015], [-2.005, 7.088, 6.015], [0.0, 0.0, 6.015], [-6.015, 7.088, 6.015], [0.0, 5.671, 6.015], [-2.005, 1.418, 6.015], [-4.027, 4.179, 7.911], [-4.031, 9.868, 7.995], [0.007, 4.314, 8.057], [-1.958, 2.855, 7.994], [-2.037, 8.444, 8.075], [-6.066, 8.482, 8.078], [-4.081, 5.64, 9.794], [-4.04, 11.284, 9.952], [0.03, 5.671, 10.144], [2.037, 7.142, 10.009], [-2.065, 7.081, 10.143], [-6.045, 7.109, 10.164], [-4.038, 4.337, 11.835], [-1.949, 3.182, 11.799], [-4.211, 10.047, 12.156], [-2.027, 8.662, 12.209], [0.126, 4.418, 12.234], [0.49, 1.532, 12.552], [-4.383, 6.986, 12.572], [2.044, 3.587, 13.826], [-2.019, 6.554, 14.044], [-1.992, 2.102, 14.049], [-5.966, 5.334, 14.144], [0.381, 5.689, 14.992], [-0.415, 8.786, 15.079], [3.548, 5.841, 15.232], [-3.432, 8.707, 15.23], [-0.026, 2.952, 15.341], [-2.013, 4.345, 15.341], [-5.984, 7.392, 15.367], [-3.918, 5.884, 15.398], [2.06, 3.757, 16.469], [-1.933, 6.65, 16.566], [-2.039, 2.228, 16.584], [-5.989, 5.154, 16.628], [0.028, 7.268, 17.771], [-0.496, 4.447, 17.786], [2.013, 5.824, 17.769], [-3.479, 4.447, 17.814], [-1.969, 8.724, 17.791], [-3.984, 10.132, 17.793], [0.519, 1.618, 17.83], [-4.468, 7.315, 17.839], [-1.992, 2.309, 19.111], [-5.98, 5.181, 19.136], [2.02, 3.764, 19.104], [-1.96, 6.588, 19.106], [-3.488, 8.715, 20.397], [0.517, 5.86, 20.389], [3.526, 5.88, 20.4], [-0.473, 8.707, 20.386], [0.014, 3.034, 20.394], [-3.982, 5.877, 20.392], [-1.981, 4.454, 20.386], [-5.996, 7.307, 20.397], [-1.979, 6.577, 21.67], [2.021, 3.749, 21.684], [-1.981, 2.32, 21.684], [-5.995, 5.169, 21.678], [0.514, 1.619, 22.993], [-3.486, 4.449, 22.954], [-0.473, 4.451, 22.979], [-4.495, 7.298, 22.958], [0.032, 7.281, 22.97], [-4.001, 10.129, 22.975], [-1.992, 8.706, 22.957], [2.029, 5.869, 22.989], [-6.007, 5.165, 24.229], [-1.976, 2.324, 24.267], [-1.973, 6.581, 24.228], [2.022, 3.751, 24.273]]}}], "notes_on_the_results": {"notes": ["in cell 1 the two interfaces together are rich in the semiconductor's anions, as the search could choose among a face's endings and add atoms; a real contact with fewer to draw on could have another barrier", "the chemical potentials given are in the middle of the range that the two crystals allow; the search could add or remove atoms at those, as if from a reservoir, and the interface energy includes what that gained; had the two crystals been their only source, with pure elements left over, the same cells would give about 0.3 J/m², or less if those elements reacted in turn", "in its cell the two crystals have mixed, so the interface isn't abrupt: the barrier there is that of the mixed layer found, and not of the contact's own crystal and face, and the interface energy includes the heat of that reaction, as far as this thin cell and short search let it go", "the calculated gap is 0.2 to 0.4 eV narrower than the measured one"]}, "run_times": ["structure search with the learned potential PET-MAD (151 atoms): 603 s on 16 vCPUs (AMD EPYC).", "r²SCAN relaxation in our DFT code (151 atoms): 612 s on 16 vCPUs (Intel Xeon).", "r²SCAN single point in our DFT code (151 atoms): 412 s on 60 vCPUs (AMD EPYC)."]}